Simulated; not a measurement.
{"formula": "FeCr2S4", "space_group": "Fd-3m", "property": "sound speeds, the Debye temperature, and rough estimates of the thermal conductivity", "method": {"name": "Christoffel's equation for sound, starting from the crystal as relaxed in revPBE", "program": "dft", "run_in": "revPBE", "by_quantity": ["Debye temperature, longitudinal speed of sound, transverse speed of sound: revPBE, from the elastic constants"], "in_general": "The elastic constants, from strained cells in the ground state's own method, give the speeds and the Debye temperature. Cahill's model gives the conductivity of a glass, and Slack's formula a rough one for the crystal, with no scattering calculated and the anharmonicity guessed from Poisson's ratio. In our test on 51 measured crystals, with r²SCAN's elastic constants, Slack's was typically off by a factor of 2.6, either way. The ground state's own program gives the stresses. Our own scripts fit the elastic constants to them, and apply the published formulas.", "caveats": ["The ground state's runs didn't search the filling of the open d or f shell, so a state of lower energy, perhaps with a gap, may have been missed."]}, "values": {"longitudinal_sound_speed_of_a_polycrystal_in_km/s": 5.82, "shear_sound_speed_of_a_polycrystal_in_km/s": 3.2, "Debye_mean_of_the_sound_speeds_in_km/s": 3.57, "highest_sound_speed_in_any_direction_in_km/s": 5.89, "lowest_sound_speed_in_any_direction_in_km/s": 3.07, "acoustic_impedance_of_a_polycrystal_in_MRayl": 22.3, "Debye_temperature_from_the_elastic_constants_in_K": 407, "least_lattice_thermal_conductivity_at_300_K_by_Cahill's_model_in_W/(m_K)": 0.88, "lattice_thermal_conductivity_at_300_K_by_Slack's_formula_in_W/(m_K)": null}, "structure": {"origin_choice": 2, "cell": {"a": 9.998}, "sites": [["Fe", "8a", 0.125, 0.125, 0.125], ["Cr", "16d", 0.5, 0.5, 0.5], ["S", "32e", 0.2584, 0.2584, 0.2584]], "relaxed_in": "revPBE", "starting_structure": "a measured one from the Crystallography Open Database"}, "notes_on_the_results": {"notes": ["Sound, from the elastic constants by the DFT code's revPBE: in a polycrystal 5.82 km/s lengthwise and 3.20 in shear, from a bulk modulus of 77.5 GPa, a shear modulus of 39.3 GPa and a density of 3.83 g/cm³. Its acoustic impedance is 22.3 MRayl.", "The three waves' speeds in km/s are 5.73, 3.30 and 3.30 along a. Over all directions they range from 3.07 to 5.89.", "Debye temperature: 407 K, from a mean speed of 3.57 km/s, which is over the single crystal's directions and weights the slowest waves most.", "Cahill's model gives 0.88 W/(m K) at 300 K for the conductivity that its lattice would have as a glass, which is roughly the least that it could have.", "In revPBE it is a metal, whose electrons carry and scatter heat, so Slack's estimate is left out."]}, "run_times": {"this_calculation": ["revPBE relaxation in a fixed cell for the elastic constants, 3 runs (14 atoms, 10×10×10 k-mesh, spin-polarised): from 13 s (2 steps) to 1.9 min (5 steps) on 16 vCPUs (AMD EPYC), summing to 3.6 min."]}}